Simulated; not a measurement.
{"formula": "YF3", "space_group": "Pm-3m", "property": "quasiparticle band gap", "method": {"name": "G₀W₀ from r²SCAN, without phonons or spin–orbit coupling, but for the values that name the coupling", "program": "dft", "known_error": "In our tests on 11 crystals to which it gave over 7 eV, G₀W₀ from r²SCAN missed the measured band gap by 0.45 eV on average and by up to 0.9, and was too wide in all five oxides and too narrow in three of four fluorides."}, "notes": ["For the gap with spin–orbit coupling, each band edge is moved as the coupling moves it in r²SCAN.", "Excitons absorb light below this gap: in our calculations on halides by 0.1 eV in a network with a narrow gap, as in PbI₂, and by 0.5 to 2.3 eV where the gap is wide or the complexes are separate, as in NaCl, LiF and Cs₂TiBr₆.", "The DFT code gives the quasiparticle levels, and our own scripts extrapolate them in plane waves and k-points and interpolate them onto a denser mesh of k-points.", "The remaining notes are on the crystal's structure and ground state.", "A real form can lie above another if it is made at high pressure or temperature. DFT can also misrank two forms, as r²SCAN puts rutile above anatase, and hcp Co above bcc."], "caution": "Some of these results are doubtful; see the notes after them.", "structure": {"cell": {"a": 4.352}, "sites": [["Y", "1a", 0, 0, 0], ["F", "3d", 0.5, 0, 0]], "relaxed_in": "r²SCAN", "starting_structure": "a calculated one from the Alexandria database"}, "values": {"band_gap_eV": 11.67, "gap_type": "indirect", "valence_top_at": "M", "conduction_bottom_at": "Γ", "least_direct_gap_eV": 12.1, "least_direct_gap_at": "Γ", "numerical_error_eV": 0.12, "quasiparticle_weight_at_valence_top": 0.8, "quasiparticle_weight_at_conduction_bottom": 0.91, "gap_between_the_same_states_in_r²SCAN_eV": 8.0, "gap_between_the_same_states_with_bare_exchange_eV": 18.5, "band_gap_with_spin_orbit_eV": 11.67, "valence_top_with_spin_orbit_at": "R", "least_direct_gap_with_spin_orbit_eV": 12.07}, "ground_state": {"method": "r²SCAN", "program": "dft", "energy_above_hull_meV_per_atom": 111, "band_gap_eV": 7.99, "magnetic_order": "none"}, "notes_on_the_results": {"notes": ["Those differ slightly, which adds to the error of any difference between the runs, and can by itself fail a check.", "In r²SCAN the valence-band top is at R, where G₀W₀'s band is too near its own top to tell which is higher.", "On 128 k-points, with the screening and the empty bands cut off at 100 eV, G₀W₀'s gap is an unconverged 10.84 eV. Extrapolating the mesh, from 32 and 128 points, changes that by 0.00 eV. Extrapolating the basis, by runs with harder PAW files and cutoffs of up to 400 eV on a coarser mesh, and by a remainder that is fitted to higher cutoffs in small cells, changes it by +0.83 eV. The numerical error is about ±0.12 eV, mostly from the basis.", "Leaving out phonons usually makes so wide a gap wider than the real one, but G₀W₀ itself can fall short here, and the two errors then partly cancel: against measured gaps with the phonons' narrowing removed, G₀W₀ from r²SCAN was 0.3 eV too narrow in MgO and 0.9 in LiF.", "Spin–orbit coupling changes r²SCAN's gap by under 0.02 eV.", "The remaining notes are on the crystal's structure and ground state.", "The crystal lies 111 meV per atom above another structure of this formula, a measured one (COD 4124705) in space group Pnma."]}, "run_times": {"this_property": ["G₀W₀@r²SCAN quasiparticle energies with their ground state, 3 runs (4 atoms, 203 bands, 100 eV screening cutoff): from 5 s (4 k-points) to 23 s (128 k-points) on 4 vCPUs (Intel Xeon), summing to 36 s.", "G₀W₀@r²SCAN quasiparticle energies with their ground state, 3 runs (4 atoms, 4 k-points): from 22 s (413 bands, 165 eV screening cutoff) to 3.0 min (1,514 bands, 400 eV screening cutoff) on 4 vCPUs (Intel Xeon), summing to 4.4 min.", "r²SCAN single point with band energies (4 atoms, 108 k-points, bands at 10 k-points): 3 s on 4 vCPUs (Intel Xeon).", "r²SCAN+SOC single point with band energies (4 atoms, 108 k-points, with a search for the band edges over many further k-points): 7 s on 4 vCPUs (Intel Xeon).", "Together these used 21 vCPU-minutes."]}}